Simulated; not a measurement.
{"formula": "Ce2H2BrCl3", "space_group": "P3m1", "property": "magnetic ground state among collinear orders", "method": {"name": "r²SCAN+rVV10", "program": "dft", "known_error": "On compounds of Ce, Yb and the actinides in our tests, it told rightly whether a magnet has a net moment or is an antiferromagnet in 29 of 41, and gave moments to 30 of 43 that have no magnetic order. Its competing phases and elements may have used any of our builds. Put on one zero, their energies agreed within 0.13 meV per atom in nine of ten, but about one magnetic run in fifty ended in another state."}, "notes": ["The moments are spins alone, and a site's is that within a sphere whose radius is about 0.4 of its atom's shortest bond.", "A label such as Ce1 counts that element's sites, in the structure's order.", "r²SCAN leaves the 4f electron of trivalent Ce at the Fermi level, which can make an insulator a metal. A partly filled 4f shell has several states in r²SCAN, and a calculation can end in one that is up to 0.1 eV per atom above the lowest.", "Beside the open 4f shell of trivalent Ce, Eu or Yb, the gap in r²SCAN+rVV10 usually opens at the 4f levels, and was 4 to 8 times too narrow in our tests on five oxides.", "The moment on Ce is the spin alone, without the orbital moment, which opposes the spin and is usually larger."], "caution": "Some of these results are doubtful; see the notes after them.", "values": {"magnetic_order": "ferromagnetic", "kind_of_order_is_decided_in_this_method": false, "net_moment_μB_per_formula_unit": 2.0, "magnetisation_T": 0.13, "site_moments_μB": {"Ce1": 0.92, "Ce2": 0.93}, "list_of_orders": [{"order": "spins opposed in none of the Ce1–Ce1 pairs at 3.96 Å, 2/3 of the Ce2–Ce2 pairs at 3.96 Å, half of the Ce1–Ce2 pairs at 6.42 Å and half at 6.76 Å", "energy_meV_per_magnetic_atom": -122}, {"order": "spins opposed in 2/3 of the Ce1–Ce1 pairs at 3.96 Å, none of the Ce2–Ce2 pairs at 3.96 Å, half of the Ce1–Ce2 pairs at 6.42 Å and half at 6.76 Å", "energy_meV_per_magnetic_atom": -100}, {"order": "spins opposed in 2/3 of the Ce1–Ce1 pairs at 3.96 Å, 2/3 of the Ce2–Ce2 pairs at 3.96 Å, all of the Ce1–Ce2 pairs at 6.42 Å and all at 6.76 Å", "energy_meV_per_magnetic_atom": -1.1}, {"order": "spins opposed in none of the Ce1–Ce1 pairs at 3.96 Å, none of the Ce2–Ce2 pairs at 3.96 Å, all of the Ce1–Ce2 pairs at 6.42 Å and all at 6.76 Å", "energy_meV_per_magnetic_atom": 0}]}, "structure": {"cell": {"a": 3.984, "c": 13.126}, "sites": [["Ce", "1a", 0, 0, 0], ["Ce", "1a", 0, 0, 0.4873], ["H", "1b", "1/3", "2/3", 0.4872], ["H", "1c", "2/3", "1/3", 0.9984], ["Br", "1b", "1/3", "2/3", 0.85], ["Cl", "1b", "1/3", "2/3", 0.1336], ["Cl", "1c", "2/3", "1/3", 0.3527], ["Cl", "1c", "2/3", "1/3", 0.6217]], "relaxed_in": "r²SCAN+rVV10", "starting_structure": "a calculated one from the Open Quantum Materials Database"}, "ground_state": {"method": "r²SCAN+rVV10", "program": "dft", "energy_above_hull_meV_per_atom": 0}, "notes_on_the_results": {"notes": ["By their coarse meshes of k-points, the list's energies can be several meV off.", "The magnetic order is undecided, since the runs disagree on how the lowest states rank. The values are for one of them.", "This is the lowest state found from 11 collinear starts. The list's distances and energies, per Ce, are from rougher runs with fewer k-points, on the structure relaxed from parallel spins. With the two compared states relaxed and with the full k-points, the lowest of them no longer lies lower. The list leaves out further states, from −1.0 up.", "In our runs on such 4f spins, the parallel order and the best opposed one mostly lie within a few meV, so a difference this large probably comes from another filling of the 4f orbitals. So the order is in doubt.", "In its magnetic order, a distortion strains the crystal by up to 0.4% and shifts atoms by up to 0.01 Å, which is averaged out in the structure that is given."]}}